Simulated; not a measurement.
{"formula": "In3Ga", "space_group": "Fm-3m", "property": "orbital make-up of the electronic states", "method": {"name": "r²SCAN, with Löwdin's projections of the states", "program": "our DFT code", "known_error": "In our tests on 61 crystals, our DFT code and VASP agreed within 0.05 eV on a centre and 1 point on a share nine times in ten, but another choice of orbitals often changes a share by 10 to 60% of itself, and typically moves a centre by 0.1 eV, or by 0.3 for an early metal's d and 0.7 for a metal's p."}, "notes": ["Our DFT code projects the states on free atoms' orbitals, made orthogonal by Löwdin's method, and our own script averages over energy, so counts and shares are approximate.", "A shell's centre is the mean energy of the middle 80% of its filled states, over all its element's atoms, and its marks are the means around their 10% and 90% points. Its count includes its share of the bonds, so a formally empty shell has one too.", "Energies are from the Fermi level, and states are counted down to −17 eV. A shell may have gaps between its marks, so its centre is a mean and needn't be a level. Weight in a distant band can pull a mark far out, and the centre too.", "Densities of states are of both spins, and are converged to about 5%, except beside narrow peaks and in dips. Those at the Fermi level are averaged over about 0.1 eV, so beside a steep edge they take in its tail.", "The rest of the states lies in shells that aren't named, such as most elements' outer s, or in no orbital, as between the atoms.", "These states are calculated without spin–orbit coupling, which would split In 5p."], "structure": {"cell": {"a": 7.326}, "sites": [["In", "4a", 0, 0, 0], ["In", "8c", 0.25, 0.25, 0.25], ["Ga", "4b", 0.5, 0.5, 0.5]], "relaxed_in": "r²SCAN", "starting_structure": "a calculated one from the Alexandria database"}, "values": {"filled_shells": {"In 5s": {"electrons_per_atom": 1.3, "centre_eV": -4.51, "lower_mark_eV": -8.6, "upper_mark_eV": -1.0}, "In 5p": {"electrons_per_atom": 1.7, "centre_eV": -3.79, "lower_mark_eV": -8.2, "upper_mark_eV": -0.6}, "Ga 4s": {"electrons_per_atom": 1.5, "centre_eV": -4.91, "lower_mark_eV": -8.6, "upper_mark_eV": -1.3}, "Ga 4p": {"electrons_per_atom": 1.7, "centre_eV": -3.45, "lower_mark_eV": -7.8, "upper_mark_eV": -0.5}}, "states_at_the_fermi_level_per_eV_per_atom": 0.46, "mean_states_per_eV_per_atom_in_ranges_from_the_fermi_level": {"−1.5 to 0 eV": 0.43, "−0.3 to 0 eV": 0.41, "0 to 0.3 eV": 0.41, "0 to 1.5 eV": 0.47}, "shares_at_the_fermi_level_percent": {"In 5p": 47, "In 5s": 22, "Ga 4p": 22, "Ga 4s": 6, "the rest": 3}, "states_at_the_fermi_level_per_eV_per_atom_of_its_element": {"In 5s": 0.14, "In 5p": 0.29, "Ga 4s": 0.11, "Ga 4p": 0.4}}, "ground_state": {"method": "r²SCAN", "program": "our DFT code", "energy_above_hull_meV_per_atom": 103, "magnetic_order": "none"}, "notes_on_the_results": {"notes": ["Within 1.5 eV of the Fermi level the density of states, per eV and atom and averaged over about 0.1 eV, is highest (0.53) at +1.00 eV. Within 1.5 eV of the Fermi level it is lowest (0.39) at −0.20 eV.", "The remaining notes are on the crystal's structure and ground state.", "Another structure of this formula, one built by analogy with a form of TlIn₃, in space group P4/mmm, lies 28 meV per atom below the crystal."]}, "run_times": {"this_property": ["Our DFT code, r²SCAN single point with density of states (4 atoms, 9×9×9 k-mesh, 16×16×16 k-mesh for the density of states): 15 s on 4 vCPUs (Intel Xeon)."]}}